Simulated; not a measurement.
{"formula": "Tb6IrBr10", "space_group": "P-1", "property": "surface energy and work function", "of": {"face": "(1 1 -3)", "termination": "4 Br (out of Tb4IrBr10), with Tb at 0.22 Å, Tb4IrBr6 (out of Tb4IrBr10) at 2.92 Å and Tb at 3.12 Å beneath it as cut"}, "method": {"name": "r²SCAN+rVV10 on a slab", "program": "our DFT code", "known_error": "In our r²SCAN tests on four faces of Fe and Ni, work functions were 0.25 to 1.0 eV too low, and Fe's mean surface energy matched measurement; other magnets' are untested."}, "notes": ["The slab was started in the crystal's magnetic order, and no other was tried at the face.", "The surface stress is rough: in our test on one face of a metal, it went from 0.8 to 1.9 N/m with the mesh and the thickness.", "The cut isn't flat, but goes round some atoms.", "The cut breaks 7.7 Tb–Br (2.99 to 3.02 Å) bonds per nm², for the two new faces together.", "The slab is bare and stoichiometric. A learned potential (PET-OMat) chose its cut and starting positions, from which r²SCAN+rVV10 relaxed it. A reconstruction may have been missed, and no other thickness was tried.", "The values leave out spin–orbit coupling.", "The remaining notes are on the crystal's structure and ground state.", "Tb is calculated as trivalent, with its 4f electrons held in the core, so their moment and levels are left out. Its PAW file is pslibrary's, regenerated with an added f projector that was set by agreement with VASP.", "The ground state's values with spin–orbit coupling are our DFT code's without it, plus the changes that VASP finds in r²SCAN, since our DFT code can't add it with our PAW files that hold 4f electrons in the core.", "r²SCAN+rVV10 can choose the wrong magnetic order, or give one to a crystal that really has none."], "caution": "Some of these results are doubtful; see the notes after them.", "structure": {"cell": {"a": 7.26, "b": 9.02, "c": 9.124, "alpha": 108.94, "beta": 97.29, "gamma": 106.22}, "sites": [["Tb", "2i", 0.0259, 0.7, 0.9069], ["Tb", "2i", 0.1251, 0.0439, 0.7456], ["Tb", "2i", 0.3753, 0.144, 0.1849], ["Ir", "1a", 0, 0, 0], ["Br", "2i", 0.0902, 0.3714, 0.8217], ["Br", "2i", 0.1968, 0.7292, 0.6386], ["Br", "2i", 0.2676, 0.088, 0.4637], ["Br", "2i", 0.3681, 0.4695, 0.2784], ["Br", "2i", 0.4483, 0.8172, 0.0871]], "relaxed_in": "r²SCAN+rVV10", "starting_structure": "a calculated one from the Materials Project", "slab": {"atoms": 68, "thickness_A": 11.6, "surface_cell": {"a": 13.06, "b": 14.67, "gamma": 108.5}}}, "values": {"surface_energy_J_per_m2": 0.38, "work_function_eV": 3.89, "tensile_surface_stress_averaged_over_directions_N_per_m": 0.0, "outer_atoms_move_out_from_slab_middle_A": {"Br": {"least": -0.3, "greatest": -0.05}}}, "ground_state": {"method": "r²SCAN+rVV10", "program": "our DFT code", "energy_above_hull_meV_per_atom": 0, "magnetic_order_without_4f_moments": "ferromagnetic", "kind_of_order_is_decided_in_this_method": false}, "notes_on_the_results": {"notes": ["The slab has a gap of 0.16 eV, at whose middle the Fermi level is taken.", "The atoms of so soft a crystal can stay where the learned potential left them, with forces under the limit, so the outer atoms' moves are unsure.", "The remaining notes are on the crystal's structure and ground state.", "The magnetic order is undecided, since a rougher run with opposed spins, which are slight within the atomic spheres, ended near or below parallel spins and wasn't followed up.", "The ground state's band edges weren't searched for again with spin–orbit coupling, so its gap with that may be too wide.", "In r²SCAN+rVV10, a gap as narrow as this crystal's is often half the real one, or less."]}, "run_times": {"this_property": ["The learned potential PET-OMat, first guess at the structure, which DFT may not use (17 atoms): 18 s on 4 vCPUs (Intel Xeon).", "The learned potential PET-OMat, screening and relaxations of candidate slabs, 4 runs: from 61 s (at most 96 atoms, 1 face) to 4.3 min (at most 200 atoms, 5 faces) on 16 vCPUs, summing to 10 min.", "Our DFT code, r²SCAN+rVV10 relaxation in a fixed cell, 3 runs (spin-polarised, cell with vacuum): from 2.3 min (34 atoms, 20 k-points, 5 steps) to 11 min (68 atoms, 9 k-points, 9 steps) on 16 vCPUs (AMD EPYC), summing to 22 min.", "Our DFT code, r²SCAN+rVV10 single point, 6 runs (spin-polarised): from 1.8 min (17 atoms, 384 k-points) to 8.9 min (68 atoms, 18 k-points, cell with vacuum) on 16 vCPUs (AMD EPYC), summing to 30 min.", "Our DFT code, r²SCAN+rVV10 single point with band energies, 3 runs (spin-polarised, cell with vacuum): from 4.2 min (34 atoms, 48 k-points, bands at 17 k-points) to 13 min (68 atoms, 20 k-points, bands at 14 k-points) on 16 vCPUs (AMD EPYC), summing to 26 min.", "Together these used 24 vCPU-hours.", "These runs were for 3 cuts of its faces together."]}}